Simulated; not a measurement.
{"formula": "Mn3Pd12Au", "space_group": "P4/mmm", "property": "Mössbauer parameters", "of": {"nucleus": "197Au"}, "method": {"name": "r²SCAN", "program": "dft", "known_error": "Those of linear gold(I) were 11 to 38% too small, and those of square-planar gold(III) up to 1.9 mm/s off, most of all where the measured one is near zero. These runs use the DFT code's usual PAW data, as the ground state did."}, "notes": ["The hyperfine field rests on the calculated magnetic order, leaves out its orbital and dipolar parts, which can be as large, and isn't given as a value. It has hardly been tested at this nucleus, and may be several times off.", "Spin–orbit coupling is left out, which can move the gradients at and beside Au. In our tests it moved some heavy elements' by next to nothing, and Bi's in Bi₂Se₃ by over half.", "The gradients are those of the magnetic state, whose order, uneven filling of the orbitals or slight distortion can give a site a gradient or an asymmetry that the structure's symmetry forbids.", "The remaining notes are on the crystal's structure and ground state.", "r²SCAN can give a metal moments that are too large, or that the real one lacks, and can choose the wrong order."], "caution": "Some of these results are doubtful; see the notes after them.", "structure": {"cell": {"a": 3.913, "c": 15.708}, "sites": [["Mn", "1a", 0, 0, 0], ["Mn", "2g", 0, 0, 0.248], ["Pd", "1c", 0.5, 0.5, 0], ["Pd", "1d", 0.5, 0.5, 0.5], ["Pd", "2h", 0.5, 0.5, 0.2471], ["Pd", "4i", 0, 0.5, 0.1237], ["Pd", "4i", 0, 0.5, 0.3704], ["Au", "1b", 0, 0, 0.5]], "relaxed_in": "r²SCAN", "starting_structure": "a calculated one from the Alexandria database"}, "values": {"sites": {"Au": {"isomer_shift_mm_per_s": null, "quadrupole_splitting_mm_per_s": 0.15, "contact_hyperfine_field_T": null}}}, "ground_state": {"method": "r²SCAN", "program": "dft", "energy_above_hull_meV_per_atom": 5, "magnetic_order": "antiferromagnetic", "kind_of_order_is_decided_in_this_method": false}, "notes_on_the_results": {"notes": ["The parameters are for atoms at rest. Velocities are for the γ ray of 77.3 keV. The splitting has the sign of eQVzz, for the ground level's tabulated quadrupole moment Q of +547 mb (Stone, IAEA, INDC(NDS)-0833, 2021).", "At Au the isomer shift comes out as +1.29 mm/s.", "At Au, a coarser mesh of k-points changes the quadrupole splitting by 0.08 mm/s.", "So its gradient, in 10²¹ V/m², isn't given as a value: Vzz = +1.44 along c and η = 0.", "At Au the calculation gives a contact hyperfine field of zero.", "By Löwdin's projections in the DFT code, Au's d orbitals hold 9.71 electrons, and dxy + dx²−y² − (dxz + dyz)/2 − dz² is 0.00, with z along the axis of Vzz. These counts move charge from anions to cations, so they compare only between sites with like neighbours, and to about 0.03 electron. A positive imbalance makes Vzz more positive, but uneven p orbitals, which aren't counted, often outweigh it.", "The isomer shift is against a source in Pt, from the density at the nucleus by a straight line that is fitted to the measured shifts of 12 sites. It misses those by nearly a fifth of their range, so the shift isn't given as a value.", "The remaining notes are on the crystal's structure and ground state.", "The magnetic order is undecided, since the lowest states are too close to rank with confidence."]}, "run_times": {"this_property": ["r²SCAN single point with electric field gradients (32 atoms, 200 k-points, spin-polarised): 8.2 min on 16 vCPUs (Intel Xeon).", "r²SCAN single point with electric field gradients on a coarser k-mesh as a check (32 atoms, 128 k-points, spin-polarised): 2.8 min on 16 vCPUs (Intel Xeon).", "r²SCAN single point (32 atoms, 576 k-points, spin-polarised): 6.9 min on 16 vCPUs (Intel Xeon).", "Together these used 4.8 vCPU-hours."]}}